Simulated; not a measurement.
{"what": "The passage of one Cl₂ molecule from the gas through monolayer h-BN with a four-atom hole (one N and its three neighbours) whose 6 rim atoms are replaced by O.", "series": ["Gases through monolayer h-BN with a four-atom hole (one N and its three neighbours) whose 6 rim atoms are replaced by O (the gas changes)", "Cl₂ through openings in monolayer h-BN (the opening changes)"], "method": "Plane-wave PAW DFT in VASP 6.6.1, with Gaussian smearing of 0.01 eV, and a correction of the energy for the cell's dipole. Structures, and every value that names no other method, are from r²SCAN+rVV10 on Γ alone, at its own lattice constant. Structures, paths and vibrations are on quicker settings (450 eV, coarser grids and softer datasets), and the values under energies are single points at 500 eV. At each minimum and top the next lower total moment was tried too. So was the next higher, if the free guest and the empty sheet have that much, if moments were opposed, or if the gap for turning a spin was under 1.2 eV. Where a low-lying state had two or more unpaired electrons on separate atoms, one start with those opposed was tried as well. The values of HSE06+D3(BJ), rev-vdW-DF2, RPBE+D3(0) are single points at those structures, from r²SCAN+rVV10's lowest spin state and any of another total within 0.4 eV, and not their own minima or saddles. D3 is added by the library dftd3, with no three-body term. The periodic cell is neutral, with one guest, and the sheet free-standing, with no substrate or field. Spin is collinear, with no spin–orbit coupling. Energies are static, with no zero-point or thermal terms, except where they say so.", "search": "The learned potential PET-MAD-S 1.6 proposed the structures. It relaxed the gas from 36 random places and turns within the sheet, each at a fixed height and within 2.7 Å of the defect's middle, and from ten above it. From 1 of the lowest of those in which the gas and the sheet stayed whole, it pulled the gas out to both sides, which gave 1 whole way through. r²SCAN+rVV10 followed the lowest from end to end, by our own optimiser: each image was relaxed across the path, with a spring to its proposed place, and the saddles of any highest humps were then converged with no spring. A saddle's order was tested only in the gas's own vibrations. Minima were relaxed in r²SCAN+rVV10 with every atom free and the cell fixed. No way was tried on which the gas comes out in pieces or changes atoms with the sheet, and reactions weren't searched for, so a lower route or minimum may exist.", "lab_check": "This kind missed four of its five marks against measurements, in r²SCAN+rVV10, one of them only for want of two rates. The barriers out of bilayer silica's cage for Ar, Kr and Xe are 1% under, 11% over and 22% over those that we infer from release temperatures on Ru (Zhong et al., Adv. Funct. Mater. 29, 1806583), so their rise from Ar to Xe is 57% too steep. Ten wells on graphene are 19% deeper in all than values scaled from graphite's, and neon's twice as deep. Three wells' heights are within 4%. Of twelve measured limits on rates through perfect sheets, ten are met, and for two we have no rate. We found no measured barrier for a known vacancy, boundary or hole, so those are unchecked.", "known_errors": "The search can miss a lower path or minimum. Eight random cases were searched again, harder and from another seed: seven gave the same within 2 meV, and one a top 16% higher. In cells 1.8 times as large, three cases on graphene and h-BN had tops and wells within 7%. The other functionals are at the main one's lattice constant, so part of their spread is strain. In graphene and h-BN, RPBE gains about 0.8 eV for each Å by which the sheet's bonds lengthen in all, which can be most of a low barrier, and rev-vdW-DF2 a third of that. On the chalcogenides that turns the relaxations' noise into up to 0.01 eV, or all of helium's well. ", "definitions": "Energies count from the free, relaxed gas and the empty sheet, unless they say otherwise. The path runs from above the sheet to below it. A height is that of the gas's centre of mass over the sheet's middle plane, as that lies about the opening. A well is a minimum in which the gas is whole, and none of its atoms lies within 1.2 times their covalent radii's sum of one of the sheet's. A minimum that fails that test counts as bonded, but for a noble gas's. The energy that is simply called the well's is that of the lowest before the path's first hump, or where the faces are alike, of any deeper one after its last, whose mirror image would come first. One within the opening is any between the first and last humps, and can lie outside the sheet. The contacts are the shortest, and the tightest for the atoms' covalent radii, and needn't be whole shells. An element's widening is the mean move, away from the gas and within the sheet's plane, of its atom that is nearest to the gas and any up to 0.3 Å further. A tilt is the angle of the molecule's axis from the upward normal.", "empty_sheet": {"cell": "B33O6N29", "lattice_constant_A": 2.498, "faces_are_alike": true, "widest_straight_channel_radius_to_the_nuclei_A": 2.55, "buckling_A": 0.01, "cell_moment_muB": 0, "gap_between_the_cells_levels_at_Γ_eV": {"r²SCAN+rVV10": 5.37, "HSE06+D3(BJ)": 5.85}, "about": "It was relaxed from the lowest form that an earlier search, in our DFT code, had found from starts near the plain cut. One whose atoms have hopped to other sites could be lower.", "largest_move_as_the_opening_relaxed_A": 0.1}, "free_gas": {"bonds_A": ["Cl–Cl 1.980"], "moment_muB": 0}, "energies": {"top_over_the_free_gas_eV": {"r²SCAN+rVV10": 1.57, "HSE06+D3(BJ)": 1.67, "rev-vdW-DF2": 1.6, "RPBE+D3(0)": 1.9}, "well_over_the_free_gas_eV": {"r²SCAN+rVV10": -0.299, "HSE06+D3(BJ)": -0.249, "rev-vdW-DF2": -0.265, "RPBE+D3(0)": -0.203}, "well_within_the_opening_over_the_free_gas_eV": {"r²SCAN+rVV10": 1.15, "HSE06+D3(BJ)": 1.29, "rev-vdW-DF2": 1.26, "RPBE+D3(0)": 1.63}, "top_over_the_well_eV": {"r²SCAN+rVV10": 1.87, "HSE06+D3(BJ)": 1.92, "rev-vdW-DF2": 1.87, "RPBE+D3(0)": 2.11}, "top_over_the_well_within_the_opening_eV": {"r²SCAN+rVV10": 0.42, "HSE06+D3(BJ)": 0.38, "rev-vdW-DF2": 0.34, "RPBE+D3(0)": 0.27}}, "agreement": {"top_over_the_free_gas": "The 4 functionals span 0.33 eV (21% of r²SCAN+rVV10's value), and agree on the sign.", "well_over_the_free_gas": "The 4 functionals span 0.096 eV (32% of r²SCAN+rVV10's value), and agree on the sign."}, "the_gas's_vibrations_per_cm": {"about": "Harmonic, with the sheet held still, and negative where imaginary. Those under about 100 are within the noise.", "free": [555], "at_the_top": [46, 70, 251, 275, 560], "along_the_path": -89}, "what_zero_point_energy_would_add_to_the_top_eV": 0.04, "rates": {"about": "Passages a second through one opening, from the gas at 1 bar, by harmonic transition-state theory with no tunnelling: the prefactor times exp(−top/kT). The prefactor has the ideal gas's free energy, and its vibrations and zero-point energy, free and at the top, with the sheet held still and soft or imaginary modes taken as at least 50 cm⁻¹. It counts one saddle, however many alike there are, and assumes that the opening is empty, so it's rough, by a factor of ten or more. A method whose rate would exceed that at which the gas arrives at the channel is left out.", "at_25_C": {"the_gas's_entropy_J_per_mol_K": 223, "log10_of_arrivals_per_s": 8.6, "log10_of_the_prefactor_per_s": 3.6, "log10_of_the_rate_per_s": {"r²SCAN+rVV10": -22.9, "HSE06+D3(BJ)": -24.6, "rev-vdW-DF2": -23.4, "RPBE+D3(0)": -28.5}, "spread_in_decades": 5.6}, "at_400_C": {"the_gas's_entropy_J_per_mol_K": 252, "log10_of_arrivals_per_s": 8.4, "log10_of_the_prefactor_per_s": 4.2, "log10_of_the_rate_per_s": {"r²SCAN+rVV10": -7.6, "HSE06+D3(BJ)": -8.3, "rev-vdW-DF2": -7.8, "RPBE+D3(0)": -10.0}, "spread_in_decades": 2.5}}, "well_before_the_top": {"height_A": 2.61, "from_the_axis_A": 0.53, "tilt_degrees": 53, "own_bonds_A": ["Cl–Cl 1.985"], "closest_contacts_A": ["Cl to O 3.07", "Cl to O 3.07", "Cl to B 3.44", "Cl to B 3.45", "Cl to O 3.28", "Cl to O 3.29"], "bader_charge_e": -0.01, "largest_move_of_a_sheet_atom_A": 0.07, "cell_moment_muB": 0, "gap_between_the_cells_levels_at_Γ_eV": {"r²SCAN+rVV10": 2.93, "HSE06+D3(BJ)": 4.1}}, "well_within_the_opening": {"height_A": 0.01, "from_the_axis_A": 0.02, "tilt_degrees": 10, "own_bonds_A": ["Cl–Cl 1.986"], "closest_contacts_A": ["Cl to O 2.77", "Cl to O 2.77", "Cl to O 2.78", "Cl to O 2.78", "Cl to O 2.83", "Cl to O 2.84"], "bader_charge_e": 0.01, "widening_A": {"O": 0.06}, "largest_move_of_a_sheet_atom_A": 0.5, "cell_moment_muB": 0, "gap_between_the_cells_levels_at_Γ_eV": {"r²SCAN+rVV10": 3.15, "HSE06+D3(BJ)": 4.44}}, "top_of_the_path": {"height_A": -0.91, "from_the_axis_A": 0.45, "tilt_degrees": 24, "own_bonds_A": ["Cl–Cl 1.961"], "closest_contacts_A": ["Cl to O 2.65", "Cl to O 2.65", "Cl to O 2.69", "Cl to O 2.69", "Cl to O 2.71", "Cl to O 2.71"], "bader_charge_e": 0.01, "widening_A": {"O": 0.08}, "largest_move_of_a_sheet_atom_A": 0.69, "cell_moment_muB": 0, "gap_between_the_cells_levels_at_Γ_eV": {"r²SCAN+rVV10": 2.89, "HSE06+D3(BJ)": 4.22}, "energy_of_deforming_the_sheet_alone_eV": 0.48}, "path": {"about": "In r²SCAN+rVV10 on the quicker settings, with the smearing's entropy. Here energies count from the first image, in which the gas is already near the sheet, at about -0.16 eV from the free gas. The images include the saddles that were climbed. The others are only roughly relaxed, on springs, and can lie a few per cent over those. Of two humps that mirror each other only one was climbed.", "images_height_A": [3.59, 3.08, 2.57, 2.11, 1.6, 1.18, 0.8, 0.34, 0.02, -0.35, -0.91, -1.2, -1.6, -2.1, -2.57, -3.08, -3.6], "images_eV": [0.0, -0.08, -0.14, -0.02, 0.57, 1.49, 1.69, 1.41, 1.31, 1.4, 1.71, 1.54, 0.64, -0.01, -0.14, -0.08, 0.0], "images_tilt_degrees": [57, 57, 59, 55, 48, 35, 22, 15, 10, 13, 24, 30, 44, 54, 59, 57, 58], "saddles": [{"height_A": -0.91, "eV": 1.71}]}, "structures": {"about": "Cartesian positions in Å, from r²SCAN+rVV10, of the guest and then of 24 of the sheet's atoms about its way.", "cell": [[14.99, 0.0, 0.0], [-7.495, 12.982, 0.0], [0.0, 0.0, 14.0]], "empty": ["B -2.44 2.88 0.00", "O -1.20 2.25 0.00", "B 1.27 -3.55 0.00", "N 2.50 -4.32 0.00", "O 1.35 -2.17 0.00", "O 2.55 -0.08 0.00", "B 0.00 2.92 0.00", "O 1.20 2.25 0.00", "N 0.00 4.36 0.00", "B 2.53 -1.46 0.00", "N 3.77 -2.18 0.00", "B 3.71 0.67 0.00", "N 4.99 -0.01 0.00", "B 2.44 2.88 0.00", "N 3.69 2.13 0.00", "B 5.01 -1.45 0.00", "N -3.77 -2.18 0.00", "B -3.71 0.67 0.00", "O -2.55 -0.08 0.00", "N -3.69 2.13 0.00", "B -1.27 -3.55 0.00", "N 0.00 -4.26 0.00", "B -2.53 -1.46 0.00", "O -1.35 -2.17 0.00"], "well_before_the_top": ["Cl 0.23 0.13 1.99", "Cl -1.14 -0.67 3.18", "B -2.44 2.88 -0.05", "O -1.20 2.26 -0.07", "B 1.27 -3.55 -0.04", "N 2.50 -4.32 -0.02", "O 1.35 -2.17 -0.06", "O 2.55 -0.09 -0.01", "B 0.00 2.92 -0.03", "O 1.20 2.25 -0.01", "N 0.00 4.36 0.00", "B 2.53 -1.46 -0.02", "N 3.77 -2.18 0.01", "B 3.71 0.67 0.01", "N 4.99 -0.01 0.02", "B 2.44 2.88 0.01", "N 3.68 2.13 0.01", "B 5.01 -1.45 0.03", "N -3.77 -2.18 0.03", "B -3.71 0.67 -0.03", "O -2.55 -0.08 -0.06", "N -3.69 2.13 -0.04", "B -1.27 -3.55 -0.02", "N 0.00 -4.26 -0.04", "B -2.53 -1.46 -0.02", "O -1.35 -2.17 -0.05"], "well_within_the_opening": ["Cl 0.17 0.00 -0.94", "Cl -0.18 -0.04 1.01", "B -2.45 2.90 -0.13", "O -1.21 2.31 -0.04", "B 1.29 -3.57 0.11", "N 2.51 -4.33 0.02", "O 1.40 -2.22 0.35", "O 2.62 -0.12 0.49", "B 0.00 2.96 0.06", "O 1.20 2.31 0.21", "N 0.00 4.38 0.01", "B 2.57 -1.49 0.33", "N 3.79 -2.19 0.13", "B 3.74 0.67 0.31", "N 5.01 -0.01 0.16", "B 2.45 2.90 0.21", "N 3.69 2.13 0.25", "B 5.02 -1.45 0.10", "N -3.79 -2.19 -0.15", "B -3.73 0.67 -0.27", "O -2.61 -0.11 -0.46", "N -3.69 2.13 -0.19", "B -1.28 -3.57 -0.13", "N 0.00 -4.25 -0.01", "B -2.56 -1.48 -0.33", "O -1.40 -2.22 -0.36"], "top_of_the_path": ["Cl 0.75 -0.39 -1.84", "Cl 0.03 -0.04 -0.05", "B -2.45 2.91 -0.34", "O -1.20 2.33 -0.44", "B 1.29 -3.57 0.29", "N 2.51 -4.33 0.14", "O 1.41 -2.24 0.65", "O 2.64 -0.11 0.68", "B 0.01 2.97 -0.26", "O 1.23 2.32 -0.23", "N 0.00 4.38 -0.08", "B 2.58 -1.49 0.54", "N 3.79 -2.19 0.26", "B 3.74 0.67 0.35", "N 5.01 -0.01 0.19", "B 2.45 2.90 0.02", "N 3.68 2.12 0.18", "B 5.02 -1.45 0.17", "N -3.79 -2.19 -0.16", "B -3.74 0.66 -0.40", "O -2.63 -0.13 -0.59", "N -3.69 2.13 -0.35", "B -1.29 -3.57 -0.09", "N 0.00 -4.25 0.10", "B -2.57 -1.50 -0.40", "O -1.40 -2.24 -0.43"]}, "run_times": ["r²SCAN+rVV10 relaxations of the perfect sheet's unit in VASP, at eight lattice constants (2 atoms): 412 s on 8 vCPUs (AMD EPYC).", "r²SCAN+rVV10 relaxation in VASP, with any trials of other spin states, 6 runs (68 to 70 atoms): 237 to 757 s each on 16 vCPUs (AMD EPYC, Intel Xeon).", "r²SCAN+rVV10 relaxation in VASP, with any trials of other spin states (2 atoms): 203 s on 8 vCPUs (Intel Xeon).", "a search for resting places and paths, by the learned potential PET-MAD-S 1.6 (70 atoms): 392 s on 8 vCPUs (AMD EPYC).", "r²SCAN+rVV10 relaxation of one image across its path, in VASP, 17 runs (70 atoms): 172 to 406 s each on 16 vCPUs (AMD EPYC, Intel Xeon).", "r²SCAN+rVV10 search for a saddle in VASP, with the guest's vibrations and any trials of other spin states there (70 atoms): 1,440 s on 16 vCPUs (AMD EPYC).", "single points in VASP, with any trials of other spin states, by r²SCAN+rVV10, rev-vdW-DF2, RPBE+D3(0), 4 runs (68 to 70 atoms): 374 to 576 s each on 16 vCPUs (AMD EPYC, Intel Xeon).", "single points in VASP, with any trials of other spin states, by r²SCAN+rVV10, HSE06+D3(BJ), 4 runs (68 to 70 atoms): 309 to 384 s each on 32 vCPUs (AMD EPYC).", "single points in VASP, with any trials of other spin states, by r²SCAN+rVV10 (68 atoms): 240 s on 16 vCPUs (AMD EPYC).", "the guest's vibrations by finite differences, in r²SCAN+rVV10, in VASP (2 atoms): 453 s on 8 vCPUs (AMD EPYC).", "single points in VASP, with any trials of other spin states, by r²SCAN+rVV10, rev-vdW-DF2, RPBE+D3(0) (2 atoms): 132 s on 8 vCPUs (AMD EPYC).", "single points in VASP, with any trials of other spin states, by r²SCAN+rVV10, HSE06+D3(BJ) (2 atoms): 121 s on 8 vCPUs (AMD EPYC).", "single points in VASP, with any trials of other spin states, by r²SCAN+rVV10 (2 atoms): 56 s on 8 vCPUs (AMD EPYC)."]}